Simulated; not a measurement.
{"formula": "Ca2CoAl4Ge2", "space_group": "I4/mmm", "property": "optical response and colour of a metal", "method": {"name": "r²SCAN", "program": "dft", "known_error": "In our tests on 21 metals, its reflectance near 633 nm missed the measured one by 4 percentage points in the median, but by 19 to 28 in copper, TiN and AuAl₂, and in an earlier test by 38 in VN."}, "notes": ["The spectrum is that of independent particles, without local fields or spin–orbit coupling. The free electrons' damping isn't calculated, but taken as 0.1 eV. The transitions between bands are smeared by 0.1 eV, and their lifetimes, which would smooth peaks and dips, are left out.", "A reflectance is a flat surface's at normal incidence, and the colour is that of its mirror reflection in daylight. They and ε are means over polarisations. The film is free-standing and has that mean ε, and the sunlight is AM1.5G. The sphere is far smaller than the wavelength, and a value for a range is a mean over photon energy. The dip is the lowest clear local minimum from 390 to 750 nm, and its place is only rough.", "The lowest plasmon is taken as the first energy at which ε₁ rises through zero with an ε₂ under 2, or under 5 if that zero is sharp. The strongest peak of energy loss can lie far higher. Over 8 eV ε₁ often grazes zero, so the plasmon can be many eV wide, and another zero could have counted. Its energy hasn't been tested against measurement."], "values": {"unscreened_plasma_energy_of_free_electrons_eV": 2.96, "least_unscreened_plasma_energy_over_polarisations_eV": 1.65, "polarisation_of_plasmon_and_onset": "across c", "lowest_plasmon_eV": 15.05, "interband_onset_eV": null, "reflectance_percent": {"450 nm": 42, "550 nm": 47, "633 nm": 45, "650 nm": 45}, "permittivity_at_633_nm": {"ε1": 11, "ε2": 16}, "dip_in_reflectance": {"wavelength_nm": 450, "reflectance_percent": 42}, "interband_ε2": {"0.5 eV": 17, "0.75 eV": 17, "1 eV": 15, "1.25 eV": 13, "1.5 eV": 18, "2 eV": 17, "3 eV": 14, "5 eV": 11}, "colour_CIELAB": {"L*": 74, "a*": -4, "b*": 3, "C*": 6}, "sunlight_absorbed_by_an_opaque_piece_percent": 53, "daylight_through_a_10_nm_film_percent": 24, "width_of_hyperbolic_range_eV": 0.0, "absorption_of_a_small_sphere_in_water_um2_per_um3": {"400 to 700 nm": 12, "700 to 1350 nm": 5.1}, "mean_interband_ε2_from_800_to_2500_nm": 16}, "structure": {"cell": {"a": 4.11, "c": 20.049}, "sites": [["Ca", "4e", 0, 0, 0.1867], ["Co", "2a", 0, 0, 0], ["Al", "8g", 0, 0.5, 0.065], ["Ge", "4e", 0, 0, 0.3463]], "relaxed_in": "r²SCAN", "starting_structure": "a calculated one, made by putting other elements into a structure from the Materials Project or the Crystallography Open Database and relaxing it with the learned potential PET-OMat"}, "ground_state": {"method": "r²SCAN", "program": "dft", "energy_above_hull_meV_per_atom": 0, "magnetic_order": "none"}, "notes_on_the_results": {"notes": ["The free electrons' plasma energy is 2.96 eV (3.4 across c and 1.7 along c). The plasmon is given for light polarised across c, where the crystal conducts best. That polarisation's ε₁ first rises through zero at 0.85 eV, but with an ε₂ of 20 that is too damped to count as a plasmon. The lowest zero that is sharp, or has little loss, is the plasmon at 15.05 eV.", "Up to 8 eV, the mean ε₂ of the transitions between bands has local peaks of 20 at 2.4 eV and 19 at 3.5 eV. For light polarised across c, the ε₂ of the transitions between bands is already over 1 at 0.3 eV, the lowest energy that is looked at, so no onset is given. A clear window, in which it stays under 1 just above the plasmon, is looked for only where the plasmon lies under 5 eV.", "At 633 nm, depending on the polarisation, it reflects 43% across c and 48% along c, a contrast of 5 points.", "The absorption of a small sphere of it in water has no strong, clear peak between 0.5 and 5 eV, but rises to 52 μm² per μm³ by 5 eV. The sphere's plasmon needs ε₁ near −3.5 and a small ε₂.", "From 0.3 eV, the lowest energy that is looked at, to 0.84 eV, ε₁ is negative for one polarisation and positive for another, and that is the widest of several such stretches. But to count as hyperbolic it has to be larger in size than ε₂ in both, and no such range is 0.05 eV wide. Within that stretch it comes nearest at 0.52 eV, where ε is −19 + 26i across c and 12 + 17i along c."]}, "run_times": {"this_property": ["r²SCAN single point with independent-particle optics (9 atoms, 512 k-points, 65 empty bands): 8.3 min on 4 vCPUs (AMD EPYC)."]}}